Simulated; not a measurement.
{"formula": "Ba8CuAu2", "space_group": "C2/m", "property": "magnetic moments under pressure", "method": {"name": "r²SCAN, from cells of slightly less and more volume with the shape and atoms relaxed, at 0 K", "program": "dft", "known_error": "In our tests of r²SCAN on three strongly magnetic metals, the net moment's fall with pressure was within 12% of the measured one in two of them, but three times too small in YFe₂, and in 29 crystals whose d ln m/d ln V was 1 or more, another meta-GGA found no magnetic order in half, and typically differed by a factor of two in the rest."}, "notes": ["The values leave out spin–orbit coupling."], "caution": "Some of these results are doubtful; see the notes after them.", "values": {"log_moment_slope_with_log_volume": -0.31, "hydrostatic_bulk_modulus_GPa": 13.2}, "structure": {"cell": {"a": 16.09, "b": 9.378, "c": 8.041, "beta": 109.08}, "sites": [["Ba", "4i", 0.125, 0, 0.7523], ["Ba", "4i", 0.3747, 0, 0.252], ["Ba", "8j", 0.128, 0.2428, 0.2532], ["Cu", "2a", 0, 0, 0], ["Au", "4i", 0.2536, 0, 0.5053]], "relaxed_in": "r²SCAN", "starting_structure": "a calculated one from the Alexandria database"}, "ground_state": {"method": "r²SCAN", "program": "dft", "energy_above_hull_meV_per_atom": 30, "magnetic_order": "ferromagnetic", "kind_of_order_is_decided_in_this_method": false}, "notes_on_the_results": {"notes": ["With 2% less and more volume (steps of 0.02 in ln V), and the shape and atoms relaxed, in the same magnetic order, the pressure changes by +0.27 and −0.26 GPa, which is a bulk modulus of 13.2 GPa. Each 1% of volume changes a by 0.36%, b by 0.31% and c by 0.36%, and the angles too.", "The integral of the spin density's size, which is 0.29 μB per atom, changes by +0.56% when squeezed and by −0.69% when stretched, so d ln m/d ln V is −0.31. The net moment changes by +0.015 and −0.019 μB per formula unit.", "Its elastic constants didn't settle whether the structure is mechanically stable, and these results are for it with its symmetry kept.", "The remaining notes are on the crystal's structure and ground state.", "The crystal's relaxation moved far from the starting structure.", "The magnetic order is undecided, since a rougher run with opposed spins, which are slight within the atomic spheres, ended near or below parallel spins and wasn't followed up. DFT often gives a metal weak moments that the real one lacks, so this one's may not be real."]}, "run_times": {"this_property": ["r²SCAN relaxation in a fixed cell, 7 runs (11 atoms, 162 k-points, spin-polarised): from 1.9 min (1 step) to 5.1 min (3 steps) on 16 vCPUs (Intel Xeon), summing to 27 min."]}}